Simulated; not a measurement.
{"formula": "Bi2ZnZrO6", "space_group": "R3", "property": "point defect", "of": {"defect": "Zr on Zn's site"}, "method": {"name": "HSE06 supercell at one k-point, with the atoms held where r²SCAN left them after a search in PBEsol, and corrected for its size", "program": "VASP 6.6.1, with our DFT code for the band gap and the permittivities, and pydefect 0.10.1 for the correction"}, "notes": ["Charges from +2 to 0 were calculated, in a supercell of 60 atoms whose images lie 10.0 Å apart. There, at one mean-value k-point, away from Γ, VASP relaxed eleven defect structures with PBEsol, and then, with r²SCAN, the best at each charge that the defect held. A relaxation stops, often at its first step in the second functional, once it is predicted to gain under 4 meV more in the first or 8 meV in the second, and that gain is counted. One that runs out of steps may have up to 50 meV left. The size correction (after Kumagai and Oba) uses a static permittivity of 26 to 39 by axis.", "Each charge's spin was chosen at a k-point that splits degenerate levels, and in PBEsol unless another came close there, so a higher one may be the true one. Only the nearest neighbours are listed, so longer bonds may be left out.", "In such a compound of Bi, HSE06's gap may be too wide as well as too narrow, and the levels' depths err with it.", "The remaining notes are on the crystal's structure and ground state.", "With spin–orbit coupling a gap in r²SCAN is usually too narrow, so it needn't be nearer the real one than the gap without."], "caution": "Some of these results are doubtful; see the notes after them.", "values": {"host_band_gap_eV": 4.26, "stable_charges": [2, 0], "further_charges_may_be_stable": true, "transition_levels": [{"charges": "+2/0", "above_valence_band_eV": 3.15, "below_conduction_band_eV": 1.1}]}, "structure": {"cell": {"a": 5.761, "c": 14.417}, "sites": [["Bi", "3a", 0, 0, 0], ["Bi", "3a", 0, 0, 0.4999], ["Zn", "3a", 0, 0, 0.2215], ["Zr", "3a", 0, 0, 0.7154], ["O", "9b", 0.0991, 0.3549, 0.7763], ["O", "9b", 0.0974, 0.7345, 0.2766]], "relaxed_in": "r²SCAN", "starting_structure": "a calculated one from the Alexandria database"}, "ground_state": {"method": "r²SCAN", "program": "our DFT code", "energy_above_hull_meV_per_atom": 74, "magnetic_order": "none"}, "notes_on_the_results": {"notes": ["VASP then ran HSE06 on three of the defect's structures and on the perfect cell, with the atoms held. Those are the states that were stable in r²SCAN or might become so, with any other spin that lay lowest in PBEsol but that neither of the two could hold, and the hybrid hasn't tested any other charge. The valence-band top is the perfect cell's highest level, moved by r²SCAN's step from its k-point to the true top, and the gap of 4.3 eV is HSE06's by our DFT code. These values leave out spin–orbit coupling, which narrows the ground state's gap by 0.44 eV.", "As the Fermi level rises through the gap, the defect's charge goes from +2 to 0. (+2/0) lies 3.15 eV above the valence-band top and 1.10 eV below the conduction-band bottom. It takes more than one electron at once (negative U), and there the charge +1 lies 0.14 eV higher. No negative state was found to be stable in the gap.", "Counting from the valence-band top, the study from r²SCAN's energies, in the same gap, has (+2/0) at 3.14 eV.", "At a charge of +2, it has 6 O at 2.04 to 2.19 Å, where Zn had 6 O at 2.04 to 2.29 Å. At a charge of 0, it has 6 O at 2.09 to 2.13 Å, where Zn had 6 O at 2.04 to 2.29 Å, and one Bi atom has moved 0.8 Å away from the defect's site.", "Where Zr has a partly filled d or f shell, its levels are less sure, since its structures and spins come from semilocal functionals, and a hybrid too can misplace such a shell. No run was made at a negative charge, since the search stops where PBEsol shows no level of the defect's own for more electrons, so such a state isn't ruled out.", "The remaining notes are on the crystal's structure and ground state.", "Without spin–orbit coupling, a wide gap in r²SCAN of an oxide of Bi is typically within about 10% of the measured edge of absorption."], "on_the_method": {"known_error": "This sort of defect wasn't checked systematically, but donors' levels deeper than 0.1 eV were 0.3 eV from measured ones on average, and anion vacancies' 0.5 eV."}}, "run_times": {"this_property": ["Our DFT code, r²SCAN single point (10 atoms, 4×4×4 k-mesh): 6 s on 4 vCPUs (AMD EPYC).", "Our DFT code, HSE06 single point with band energies (10 atoms, 50 k-points, bands at 2 k-points): 28 s on 16 vCPUs (Intel Xeon).", "Our DFT code, r²SCAN single point with band energies (10 atoms, 5×5×5 k-mesh, bands at 4 k-points): 9 s on 4 vCPUs (AMD EPYC).", "Our DFT code, r²SCAN DFPT Γ-point phonons, permittivity and Born charges with their ground state (10 atoms, 4×4×4 k-mesh, further k-points of its own for the field's response): 21 s on 16 vCPUs (AMD EPYC).", "pydefect, finite-size charge corrections, 10 runs: 2 to 4 s each on 4 vCPUs (AMD EPYC), summing to 24 s.", "Its runs, timed or not, include those on the perfect crystal, and the semilocal search for the defect's structures."]}}